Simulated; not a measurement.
{"formula": "MgAg2Zn9", "space_group": "R-3m", "property": "Bader charges", "method": {"name": "r²SCAN, with Bader's analysis of the density", "program": "our DFT code", "known_error": "In our tests on over 100 crystals, our DFT code's and VASP's mean charges of an element differed by 0.01 e in the median, and by about 0.3 e at most, in perchlorates, where our DFT code's match a calculation with all the electrons."}, "notes": ["Sites are numbered by element in the order of the structure's list, and are given only where an element's atoms differ by 0.05 e or more.", "A Bader charge is not an oxidation state: in a salt it's usually smaller, and in an alloy it also counts how the atoms share the space.", "Our own script averages the atoms' charges, and gives any maximum of the density on a bond between two like atoms of a non-metal or metalloid to those atoms.", "Electrons between the atoms, as in an electride, count as an atom's unless the density has a maximum there."], "structure": {"cell": {"a": 5.046, "c": 24.986}, "sites": [["Mg", "3a", 0, 0, 0], ["Ag", "6c", 0, 0, 0.1424], ["Zn", "3b", 0, 0, 0.5], ["Zn", "6c", 0, 0, 0.3333], ["Zn", "18h", 0.1648, 0.8352, 0.2479]], "relaxed_in": "r²SCAN", "starting_structure": "a calculated one from the Alexandria database"}, "values": {"mean_charges_e": {"Mg": 1.59, "Ag": -0.17, "Zn": -0.14}, "charges_of_unlike_sites_e": {"Zn1": 0.05, "Zn2": -0.49, "Zn3": -0.05}, "mean_basin_volumes_Å3": {"Mg": 7.0, "Ag": 19.3, "Zn": 15.3}}, "ground_state": {"method": "r²SCAN", "program": "our DFT code", "energy_above_hull_meV_per_atom": 13, "magnetic_order": "none"}, "run_times": {"this_property": ["Our DFT code, r²SCAN single point with Bader charges (12 atoms, 500 k-points): 34 s on 4 vCPUs (AMD EPYC)."]}}